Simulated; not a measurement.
{"formula": "Y2SiO5", "space_group": "C2/c", "property": "relaxed structure and ground state", "method": {"name": "PBE+D3", "program": "dft", "in_general": "The crystal is relaxed with density functional theory in a plane-wave PAW code, using PBE+D3, with spin. That is PBE, a GGA functional, with the D3(BJ) correction for dispersion forces. DFT starts from a learned potential's guess (PET-MAD or PET-OMat) where that lies near the starting structure, and from the starting structure too where the guess goes far. A few collinear magnetic orders are tried wherever a moment survives, and the relaxation keeps the starting symmetry unless such an order lowers it. All this is at 0 K, for perfectly ordered crystals, without zero-point energy, spin–orbit coupling or a Hubbard U."}, "structure": {"cell": {"a": 14.437, "b": 6.748, "c": 10.417, "beta": 122.12}, "sites": [["Y", "8f", 0.0363, 0.2445, 0.4651], ["Y", "8f", 0.1415, 0.1234, 0.8356], ["Si", "8f", 0.1816, 0.4094, 0.3076], ["O", "8f", 0.0179, 0.0962, 0.8976], ["O", "8f", 0.0896, 0.4972, 0.1403], ["O", "8f", 0.119, 0.2122, 0.321], ["O", "8f", 0.2027, 0.1468, 0.6748], ["O", "8f", 0.2001, 0.4312, 0.9378]], "relaxed_in": "PBE+D3", "starting_structure": "a measured one from the Crystallography Open Database", "before_relaxation": {"space_group": "C2/c", "cell": {"a": 14.402, "b": 6.721, "c": 10.41, "beta": 122.2}, "sites": [["Y", "8f", 0.037, 0.243, 0.466], ["Y", "8f", 0.141, 0.122, 0.835], ["Si", "8f", 0.181, 0.407, 0.308], ["O", "8f", 0.015, 0.102, 0.897], ["O", "8f", 0.089, 0.498, 0.143], ["O", "8f", 0.118, 0.213, 0.318], ["O", "8f", 0.202, 0.157, 0.67], ["O", "8f", 0.203, 0.429, 0.94]]}}, "values": {"volume_Å3_per_atom": 13.43, "density_g_per_cm3": 4.42, "formation_energy_eV_per_atom": -3.438, "band_gap_eV": 4.95, "least_direct_gap_eV": 4.95, "magnetic_order": "none"}, "measured": ["Measured at an unlisted temperature: a = 14.402 Å, b = 6.721 Å, c = 10.410 Å and β = 122.20° (Kristallografiya 15, 926, 1970; COD 1542007). The relaxed volume is 0.8% larger. In the measured cell, the relaxed fractional coordinates put every atom within 0.09 Å of its measured place."], "notes_on_the_results": {"notes": ["Relaxed Y₂SiO₅: space group C2/c, 32 atoms in the primitive cell, 13.43 Å³ per atom, 4.42 g/cm³", "Neighbours: Y1 has 7 O at 2.20 to 2.62 Å [1 more O at 3.34 Å]. Y2 has 6 O (1 at 2.20, 4 at 2.28 and 1 at 2.30 Å). Si has 4 O (1 at 1.62, 2 at 1.64 and 1 at 1.66 Å) [SiO₄ tetrahedron, angles 102 to 114°]. O1 has 4 Y (2 at 2.20, 1 at 2.30 and 1 at 2.38 Å). O2, O4 and O5 have 1 Si at 1.62 to 1.64 Å and 2 Y at 2.28 to 2.34 Å. O3 has 1 Si at 1.66 Å and 3 Y (1 at 2.28, 1 at 2.37 and 1 at 2.62 Å). The shortest Y–Si distance is 3.11 Å and Y–Y 3.41 Å.", "Formation energy: −3.438 eV per atom, from hcp Y (space group P6_3/mmc), Si (space group Fd-3m) and O₂ molecules.", "Magnetism: no moments survive from a start with parallel spins.", "Band gap (PBE+D3): 4.95 eV, direct, at Γ."]}, "run_times": {"this_calculation": ["The learned potential PET-MAD, first guess at the structure, which DFT may not use (32 atoms): 14 s on 4 vCPUs (Intel Xeon).", "PBE+D3 single point (32 atoms, 30 k-points, spin-polarised): 58 s on 4 vCPUs (Intel Xeon).", "PBE+D3 single point (32 atoms, 108 k-points): 5 s on 16 vCPUs (AMD EPYC).", "PBE+D3 relaxation (32 atoms, 30 k-points, 7 steps): 23 s on 16 vCPUs (AMD EPYC).", "PBE+D3 single point with band energies, 2 runs (32 atoms, 30 k-points): 10 s (bands at 65 k-points) and 21 s (bands at 21 k-points) on 16 vCPUs.", "s-dftd3, D3 dispersion energies at several volumes (32 atoms): 1 s on 4 vCPUs (AMD EPYC).", "Together these used 21 vCPU-minutes."]}}